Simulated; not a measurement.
{"formula": "MgZnW2N4", "space_group": "P-3m1", "property": "refractive index and optical absorption", "method": {"name": "r²SCAN by independent particles, moved to HSE06's gap, without excitons, local fields, phonons or spin–orbit coupling", "program": "dft", "known_error": "In our tests on 54 crystals with direct gaps over 1.2 eV, it missed the refractive index measured below the gap by 3% on average, while Abbe numbers were about a quarter too high, and absorption near the edge was often only half the measured."}, "notes": ["If p, d or f levels of W form a band edge, spin–orbit coupling mixes them, which can brighten a weak or forbidden transition, though not one that parity forbids, and can shrink the spread between polarisations.", "The onsets share the error of HSE06's gap. In our tests on 150 semiconductors to which it gave 1 to 4 eV, HSE06 missed the measured gap by 0.3 eV on average, and was up to about 1 eV too narrow in ionic ones.", "Coordinates of k are in the reciprocal axes of the conventional cell."], "caution": "Some of these results are doubtful; see the notes after them.", "values": {"refractive_index_at_long_wavelengths": 3.18, "electronic_permittivity": 10.1, "refractive_index_at_589_nm": 3.48, "refractive_index_at_589_nm_by_polarisation": {"across c": 3.74, "along c": 2.89}, "birefringence_at_long_wavelengths": 0.609, "birefringence_at_589_nm": 0.859, "abbe_number": null, "onset_of_direct_absorption_at_1_per_μm_eV": 2.64, "onset_above_band_gap_eV": 1.4, "onset_of_direct_absorption_at_10_per_μm_eV": 2.88, "direct_absorption_at_589_nm_per_μm": 0, "efficiency_of_an_ideal_solar_cell_0.5_μm_thick_by_direct_absorption_percent": 3.7}, "structure": {"cell": {"a": 2.907, "c": 10.664}, "sites": [["Mg", "1a", 0, 0, 0], ["Zn", "1b", 0, 0, 0.5], ["W", "2d", "1/3", "2/3", 0.2475], ["N", "2d", "1/3", "2/3", 0.6306], ["N", "2d", "1/3", "2/3", 0.874]], "relaxed_in": "r²SCAN", "starting_structure": "a calculated one from the Open Quantum Materials Database"}, "ground_state": {"method": "r²SCAN", "program": "dft", "energy_above_hull_meV_per_atom": 17, "magnetic_order": "none"}, "notes_on_the_results": {"notes": ["Every transition is moved up by 0.55 eV, which makes the least direct gap 2.64 eV, as in HSE06. The band gap in HSE06 is 1.24 eV, and without phonons nothing is absorbed between the two.", "The transition across r²SCAN's least direct gap, at a point near k = (0.06, 0.06, 0), is weak: its Kane energy 2|p|²/m is 0.34 eV, as a mean over polarisations (0.52 across c and 0.00 along c). The first transition at that point whose mean Kane energy is 1 eV or more lies 0.48 eV higher.", "Some polarisation reaches 1 per μm at 2.64 eV, and at 2.81 eV all of them do, a spread of 0.17 eV. By axis, it is first reached at 2.64 eV across c and 2.81 eV along c.", "Up to 10 eV, the mean ε₂, smoothed, has peaks of 12 at 4.3 eV, 9.6 at 5.8 eV and 12 at 7.1 eV.", "The mean index rises by 0.3904 from 656 to 486 nm, for an Abbe number of 6.4, which doesn't count, since the crystal absorbs at or near those wavelengths.", "Sunlight (AM1.5G) offers 38.1 mA/cm² above the band gap of 1.24 eV, of which a film 500 nm thick on a mirror, with no reflection at its front, absorbs 4.6 by direct transitions. With only the radiative loss of a perfect absorber with that gap, a film's efficiency would be 3.7%. With so indirect a gap a real film also absorbs with a phonon's help, as silicon does, and could be far more efficient.", "Spin–orbit coupling, which is left out, narrows the least direct gap by 0.20 eV, and may move the onsets by as much.", "The remaining notes are on the crystal's structure and ground state.", "At its size, the gap in r²SCAN is typically 20 to 40% too narrow, by our tests, and can be under half the real one."]}, "run_times": {"this_property": ["HSE06 single point with band energies (8 atoms, 225 k-points, bands at 4 k-points): 16 s on 16 vCPUs (AMD EPYC).", "HSE06 single point (8 atoms, 225 k-points): 18 s on 16 vCPUs (AMD EPYC).", "r²SCAN single point with independent-particle optics, 2 runs (8 atoms, 576 k-points): 11 s (1 k-point for the optics, 22 empty bands) and 5.9 min (30 empty bands) on 4 vCPUs (AMD EPYC).", "Together these used 33 vCPU-minutes."]}}